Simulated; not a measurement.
{"formula": "CaMn2Al10", "space_group": "Cmcm", "property": "magnetic moments under pressure", "method": {"name": "r²SCAN, from cells of slightly less and more volume with the shape and atoms relaxed, at 0 K", "program": "dft", "known_error": "In our tests of r²SCAN on three strongly magnetic metals, the net moment's fall with pressure was within 12% of the measured one in two of them, but three times too small in YFe₂, and in 29 crystals whose d ln m/d ln V was 1 or more, another meta-GGA found no magnetic order in half, and typically differed by a factor of two in the rest."}, "notes": ["The remaining notes are on the crystal's structure and ground state.", "r²SCAN can give a metal moments that are too large, or that the real one lacks, and can choose the wrong order."], "structure": {"cell": {"a": 9.046, "b": 10.319, "c": 9.121}, "sites": [["Ca", "4c", 0, 0.1241, 0.25], ["Mn", "8d", 0.25, 0.25, 0], ["Al", "8e", 0.2299, 0, 0], ["Al", "8f", 0, 0.1578, 0.5982], ["Al", "8f", 0, 0.3765, 0.0445], ["Al", "8g", 0.1521, 0.6277, 0.25], ["Al", "8g", 0.2302, 0.3633, 0.25]], "relaxed_in": "r²SCAN", "starting_structure": "a calculated one from the Alexandria database"}, "values": {"log_moment_slope_with_log_volume": 1.82, "hydrostatic_bulk_modulus_GPa": 81.3}, "ground_state": {"method": "r²SCAN", "program": "dft", "energy_above_hull_meV_per_atom": 0, "magnetic_order": "antiferromagnetic"}, "notes_on_the_results": {"notes": ["With 2% less and more volume (steps of 0.02 in ln V), and the shape and atoms relaxed, in the same magnetic order, the pressure changes by +1.70 and −1.55 GPa, which is a bulk modulus of 81.3 GPa. Each 1% of volume changes a by 0.32%, b by 0.31% and c by 0.37%.", "The integral of the spin density's size, which is 0.53 μB per atom, changes by −3.68% when squeezed and by +3.58% when stretched, so d ln m/d ln V is 1.82."]}, "run_times": {"this_property": ["r²SCAN relaxation in a fixed cell, 6 runs (52 atoms, 120 k-points, spin-polarised): from 36 s to 2.6 min (both of those: 3 steps) on 16 vCPUs, summing to 11 min."]}}